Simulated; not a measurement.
{"formula": "Sr4Bi2O9", "space_group": "P2_1/c", "property": "point defect", "of": {"defect": "Cl on O's site", "site": ["O", "4e", 0.4623, 0.0336, 0.6907]}, "method": {"name": "r²SCAN supercell at one k-point, searched from several starting structures in PBEsol, relaxed in VASP, given its energies by single points in our DFT code, corrected for its size, and set against HSE06's band edges", "program": "VASP 6.6.1 for the supercells' structures, with our DFT code for their energies, our DFT code for the band edges and the permittivity, and pydefect 0.10.1 for the correction", "known_error": "Twenty donors' levels were 0.15 eV from measured ones on average, but the seven deeper than 0.1 eV were 0.4 off and the worst 1.4; formation energies were 0.5 eV off for Schottky and Frenkel pairs, nearly all in halides, and a like calculation of neutral oxygen vacancies was 0.8 eV off. All those tests but the oxygen vacancies' had VASP's energies for the supercells, and not our DFT code's. The cells weren't relaxed again in our DFT code, which would usually change the energies only slightly."}, "notes": ["Only the nearest neighbours are listed, so longer bonds may be left out.", "The remaining notes are on the crystal's structure and ground state.", "The gap in r²SCAN is typically 20 to 30% too narrow, by our tests."], "caution": "Some of these results are doubtful; see the notes after them.", "values": {"host_band_gap_eV": 2.36, "stable_charges": [1, 0], "further_charges_may_be_stable": true, "transition_levels": [{"charges": "+1/0", "above_valence_band_eV": null, "below_conduction_band_eV": null}], "formation_energy_with_fermi_level_at_valence_band_top_eV": {"+1": 0.02, "0": null}, "formation_energy_with_fermi_level_in_mid_gap_eV": 1.2, "growth_for_these_energies": {"chemical_potentials_from_elements_at_0_K_eV": {"Cl": -2.05, "O": -0.94}, "in_equilibrium_with": ["solid Sr₆Bi₂O₁₁ (structure by analogy)", "solid Sr₂Bi₂O₅ from the Materials Project", "solid SrBiO₂Cl from the Materials Project"]}}, "structure": {"cell": {"a": 8.45, "b": 6.124, "c": 19.716, "beta": 114.96}, "sites": [["Sr", "4e", 0.0718, 0.0525, 0.8293], ["Sr", "4e", 0.1592, 0.001, 0.6673], ["Sr", "4e", 0.2499, 0.5528, 0.0097], ["Sr", "4e", 0.4177, 0.0477, 0.1667], ["Bi", "2a", 0, 0, 0], ["Bi", "2b", 0.5, 0, 0], ["Bi", "4e", 0.3303, 0.5069, 0.8376], ["O", "4e", 0.0912, 0.2107, 0.5548], ["O", "4e", 0.143, 0.6637, 0.5986], ["O", "4e", 0.1518, 0.0513, 0.3792], ["O", "4e", 0.194, 0.1896, 0.2462], ["O", "4e", 0.2166, 0.7133, 0.2788], ["O", "4e", 0.2256, 0.5388, 0.4666], ["O", "4e", 0.4623, 0.0336, 0.6907], ["O", "4e", 0.4697, 0.2046, 0.9065], ["O", "4e", 0.4967, 0.7176, 0.9353]], "relaxed_in": "r²SCAN", "starting_structure": "a guess, made by putting other elements into another crystal's structure, and relaxing or resizing it with learned potentials"}, "ground_state": {"method": "r²SCAN", "program": "our DFT code", "energy_above_hull_meV_per_atom": 0, "magnetic_order": "none"}, "notes_on_the_results": {"notes": ["Charges from +1 to −1 were calculated, in a supercell of 120 atoms whose images lie 10.4 Å apart. There, at one mean-value k-point, away from Γ, VASP relaxed twelve defect structures with PBEsol, and then, with r²SCAN, the best at each charge that the defect held. A relaxation stops, often at its first step in the second functional, once it is predicted to gain under 4 meV more in the first or 8 meV in the second, and that gain is counted. One that runs out of steps may have up to 50 meV left. The size correction (after Kumagai and Oba) uses a static permittivity of 16 to 25 by axis. Of three sites it is on the one that is lowest at a charge of +1, by 0.17 and 0.30 eV in PBEsol. Its other charges were started only there, and on another site its levels may differ. Of the nine sites that O has, only three were calculated.", "Aligned by the mean electrostatic potential, HSE06's valence-band top lies 0.78 eV below r²SCAN's, and its conduction-band bottom 0.15 eV above r²SCAN's, whose gap is 1.43 eV with the supercell's settings. These values leave out spin–orbit coupling, which widens the ground state's gap by 0.03 eV. Unless it is said below, a deep level stays put while those edges move, so its depth changes by that edge's shift.", "The formation energies and levels are from single points in our DFT code with r²SCAN, at the same k-point, on the structures that VASP relaxed: the perfect cell's and the defect's at a charge of +1. The elements' energies are our DFT code's too, as the chemical potentials are. The structures, the spins, the orbitals that decide which states count, the trapped electron's binding and the band masses are VASP's. So are r²SCAN's own gap and band edges above.", "The level (+1/0) isn't settled: at a charge of 0, the search for a trapped electron found only one that has at most a quarter of its orbital on any one atom, and whose depth this method can't give. Such a carrier can still be a small polaron that one atom shares with its neighbours. By r²SCAN or r²SCAN+rVV10, with the self-interaction taken out, most that we examined had over two thirds of their orbital on seven atoms. It isn't known whether the defect can turn negative.", "At a charge of +1, it has 1 Bi at 2.61 Å, 5 Sr at 2.71 to 3.48 Å and 3 O at 2.99 to 3.16 Å, where O had 1 Bi at 2.06 Å, 4 Sr at 2.41 to 3.29 Å and 3 O at 2.88 to 3.00 Å, and lies 0.4 Å off the site.", "By these energies the crystal can't form from O₂ at 1000 K and 1 bar (−1.10 eV for O), so the growth that needs the least of that gas is taken, whether or not it is the best.", "At a charge of −1 the extra electrons spread widely from each of the search's usual starting structures that settled in PBEsol, whose conduction band lies too low. So four distorted starting structures were relaxed again at a k-point where that band lies 0.20 eV higher. None gave a settled structure with those electrons localised in the gap. A DX centre isn't ruled out.", "These further numbers aren't settled. At a charge of 0 the search for a trapped electron found one that is bound by 0.58 eV, but only 17% of it lies on its leading atom. The distortion that traps the electron costs 0.61 eV, so that its light would peak at 1.17 eV.", "These numbers aren't settled, and are only for information. With the Fermi level at the valence-band top, the formation energy came out at 2.35 eV or less at a charge of 0. A bound isn't a run's energy, but that of the next charge with a weakly bound carrier added.", "The supercell's shape and volume were held, and the strain around this Cl reaches its images, so the formation energies may be too high or too low."]}, "run_times": {"this_property": ["Our DFT code, r²SCAN single point (60 atoms, 12 k-points): 12 s on 16 vCPUs (Intel Xeon).", "Our DFT code, HSE06 single point with band energies (60 atoms, 8 k-points, bands at 3 k-points): 4.8 min on 32 vCPUs (Intel Xeon).", "Our DFT code, r²SCAN single point with band energies (60 atoms, 30 k-points, bands at 4 k-points): 33 s on 16 vCPUs (Intel Xeon).", "Our DFT code, r²SCAN DFPT Γ-point phonons, permittivity and Born charges with their ground state (60 atoms, 24 k-points, further k-points of its own for the field's response): 22 min on 16 vCPUs (Intel Xeon).", "pydefect, finite-size charge corrections, 14 runs: 2 to 3 s each on 4 vCPUs, summing to 38 s.", "Our DFT code, r²SCAN single point, 2 runs (120 atoms, 1 k-point): 29 s and 2.6 min (charged cell) on 4 vCPUs (Intel Xeon).", "Its runs, timed or not, include those on the perfect crystal, and any on an element, but not those behind its hull of competing phases."]}}